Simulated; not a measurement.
{"formula": "Bi(TeO3)F", "space_group": "Pca2_1", "property": "refractive index and optical absorption", "method": {"name": "r²SCAN with spin–orbit coupling, by independent particles, with the shift that would give HSE06's gap without the coupling, and without excitons, local fields or phonons", "program": "dft", "known_error": "In our tests it missed 15 measured gaps of compounds of Tl, Pb or Bi by 0.4 eV on average, mostly too low, and eight refractive indices were 4% too high."}, "notes": ["Each transition is smeared by 0.1 eV, which limits how well an onset is placed.", "The remaining notes are on the crystal's structure and ground state.", "With spin–orbit coupling a gap in r²SCAN is usually too narrow, so it needn't be nearer the real one than the gap without."], "values": {"refractive_index_at_long_wavelengths": 2.17, "electronic_permittivity": 4.69, "refractive_index_at_589_nm": 2.24, "refractive_index_at_589_nm_by_polarisation": {"along a": 2.28, "along b": 2.28, "along c": 2.18}, "birefringence_at_long_wavelengths": 0.085, "birefringence_at_589_nm": 0.098, "abbe_number": 20, "onset_of_direct_absorption_at_1_per_μm_eV": 4.1, "onset_above_band_gap_eV": 0.03, "onset_of_direct_absorption_at_10_per_μm_eV": 4.39, "direct_absorption_at_589_nm_per_μm": 0, "efficiency_of_an_ideal_solar_cell_0.5_μm_thick_by_direct_absorption_percent": 0.0}, "structure": {"cell": {"a": 6.718, "b": 7.147, "c": 7.597}, "sites": [["Bi", "4a", 0.1512, 0.1601, 0], ["Te", "4a", 0.1893, 0.6453, 0.1773], ["O", "4a", 0.0582, 0.2309, 0.7041], ["O", "4a", 0.0871, 0.4667, 0.0174], ["O", "4a", 0.2042, 0.8239, 0.5195], ["F", "4a", 0.0748, 0.1579, 0.3124]], "relaxed_in": "r²SCAN", "starting_structure": "a guess, made by putting other elements into another crystal's structure, and relaxing or resizing it with learned potentials"}, "ground_state": {"method": "r²SCAN", "program": "dft", "energy_above_hull_meV_per_atom": 0, "magnetic_order": "none"}, "notes_on_the_results": {"notes": ["Every transition is moved up by 0.77 eV, which without the coupling would make the least direct gap 4.56 eV, as in HSE06. The coupling narrows r²SCAN's least direct gap by 0.46 eV, to 3.33 eV, which the shift makes 4.10 eV. It narrows r²SCAN's band gap by 0.49 eV, and the same change turns the 4.56 eV in HSE06 into 4.07 eV.", "The polarisations' onsets lie close together: their spread, from where one reaches 1 per μm to where all do, is 0.04 eV.", "Up to 11 eV, the mean ε₂, smoothed by 0.1 eV, has peaks of 4.6 at 5.0 eV and 6.1 at 6.5 eV.", "Without the coupling, by the same functional and shift, absorption would reach 1 per μm at 4.56 eV, which is at its band gap of 4.56 eV; the spread between polarisations would be 0.18 eV; the index at 589 nm would be 2.19; the Abbe number would be 24.7; a film's efficiency would be 0.0%.", "The remaining notes are on the crystal's structure and ground state.", "Without spin–orbit coupling, a wide gap in r²SCAN of an oxide of Bi is typically within about 10% of the measured edge of absorption."]}, "run_times": {"this_property": ["r²SCAN single point (24 atoms, 36 k-points): 19 s on 4 vCPUs (AMD EPYC).", "r²SCAN single point (24 atoms, 120 k-points): 14 s on 16 vCPUs (AMD EPYC).", "HSE06 single point with band energies (24 atoms, 3×3×3 k-mesh, bands at 10 k-points): 49 s on 16 vCPUs (AMD EPYC).", "r²SCAN+SOC single point with band energies (24 atoms, 36 k-points, with a search for the band edges over many further k-points): 28 s on 16 vCPUs (AMD EPYC).", "r²SCAN+SOC single point with independent-particle optics (24 atoms, 54 k-points, 1,458-point k-mesh for the optics, 376 bands): 20 min on 16 vCPUs (AMD EPYC).", "r²SCAN single point with independent-particle optics (24 atoms, 54 k-points, 1,458-point k-mesh for the optics, 188 bands): 3.1 min on 16 vCPUs (AMD EPYC).", "r²SCAN single point with independent-particle optics (24 atoms, 54 k-points, 188 bands, k·p interpolation between the k-points): 2.2 min on 4 vCPUs (AMD EPYC).", "Together these used 6.7 vCPU-hours."]}}